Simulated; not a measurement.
{"formula": "SrCu5", "space_group": "P6/mmm", "property": "plasma frequency and Fermi velocity", "method": {"name": "r²SCAN", "program": "The DFT code and BoltzTraP2 26.3.1", "known_error": "In our tests on 28 metals, its plasma frequencies missed the measured ones by 13% in the median and were mostly too high, most of all in the magnets Fe and FeSn, at 1.7 and 2.6 times the measured."}, "notes": ["BoltzTraP2 interpolated the bands from 2880 irreducible k-points. The sums over the Fermi surface are at 300 K, without spin–orbit coupling. The plasma frequency is Drude's, unscreened. All electrons are taken to have one mean free path λ, which isn't calculated. Correlations that make electrons heavier are left out."], "structure": {"cell": {"a": 5.231, "c": 3.968}, "sites": [["Sr", "1a", 0, 0, 0], ["Cu", "2c", "1/3", "2/3", 0], ["Cu", "3g", 0.5, 0, 0.5]], "relaxed_in": "r²SCAN", "starting_structure": "a measured one from the Crystallography Open Database"}, "values": {"plasma_frequency_eV": 5.88, "rms_fermi_velocity_1e5_m_per_s": 6.71, "resistivity_times_mean_free_path_1e-16_ohm_m2": 11.0, "lowest_plasma_frequency_eV": 4.94, "highest_plasma_frequency_eV": 7.42, "resistivity_times_mean_free_path_along_best_axis_1e-16_ohm_m2": 7.29, "resistivity_times_mean_free_path_along_worst_axis_1e-16_ohm_m2": 14.6}, "ground_state": {"method": "r²SCAN", "program": "dft", "energy_above_hull_meV_per_atom": 0, "magnetic_order": "none"}, "notes_on_the_results": {"notes": ["The plasma frequency is 4.94 eV in the ab plane and 7.42 along c, with a root mean square of 5.88.", "The resistivity times λ is 14.6 × 10⁻¹⁶ Ω m² in the ab plane and 7.29 along c, with a harmonic mean of 11.0."]}, "run_times": {"this_property": ["r²SCAN single point with band energies, 6 runs (6 atoms, 640 k-points): from 10 s (bands at 84 k-points) to 34 s (bands at 320 k-points) on 4 vCPUs, summing to 2.5 min.", "r²SCAN single point with band energies, 5 runs (6 atoms, 640 k-points): from 6 s (bands at 432 k-points) to 28 s (bands at 960 k-points) on 16 vCPUs, summing to 91 s.", "BoltzTraP2, band interpolation and Boltzmann transport, 5 runs (6 atoms): from 11 s (3 bands, 189 irreducible k-points) to 85 s (4 bands, 2,880 irreducible k-points) on 4 vCPUs (AMD EPYC), summing to 2.3 min.", "Together these used 43 vCPU-minutes."]}}